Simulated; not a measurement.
{"formula": "ScNbCo", "space_group": "C2/m", "property": "orbital make-up of the electronic states", "method": {"name": "r²SCAN, with Löwdin's projections of the states", "program": "our DFT code", "known_error": "In our tests on 61 crystals, our DFT code and VASP agreed within 0.05 eV on a centre and 1 point on a share nine times in ten, but another choice of orbitals often changes a share by 10 to 60% of itself, and typically moves a centre by 0.1 eV, or by 0.3 for an early metal's d and 0.7 for a metal's p."}, "notes": ["Our DFT code projects the states on free atoms' orbitals, made orthogonal by Löwdin's method, and our own script averages over energy, so counts and shares are approximate.", "A shell's centre is the mean energy of the middle 80% of its filled states, over all its element's atoms, and its marks are the means around their 10% and 90% points. Its count includes its share of the bonds, so a formally empty shell has one too.", "Energies are from the Fermi level, and states are counted down to −12 eV, or −17 for Sc 3d and Nb 4d. A shell may have gaps between its marks, so its centre is a mean and needn't be a level. Weight in a distant band can pull a mark far out, and the centre too.", "Densities of states are of both spins, and are converged to about 5%, except beside narrow peaks and in dips. Those at the Fermi level are averaged over about 0.1 eV, so beside a steep edge they take in its tail.", "The rest of the states lies in shells that aren't named, such as most elements' outer s, or in no orbital, as between the atoms. Most metals' empty p shells aren't projected on, so their neighbours' counts and shares take in part of that weight.", "The d shell of Sc is wide enough to take in part of the neighbours' states, so its weight in the filled states and at the Fermi level can be too high.", "The remaining notes are on the crystal's structure and ground state.", "r²SCAN puts the magnetic metals Cr, Fe and Co too low in energy beside many of their compounds, so one that has been made can seem unstable, most of all where that element is among its competing phases."], "structure": {"cell": {"a": 10.224, "b": 4.107, "c": 9.869, "beta": 96.74}, "sites": [["Sc", "4i", 0.0817, 0, 0.15], ["Sc", "4i", 0.4134, 0, 0.3341], ["Nb", "4i", 0.1411, 0, 0.4567], ["Nb", "4i", 0.2173, 0, 0.8816], ["Co", "4i", 0.3037, 0, 0.654], ["Co", "4i", 0.3984, 0, 0.0545]], "relaxed_in": "r²SCAN", "starting_structure": "a calculated one from the Alexandria database"}, "values": {"filled_shells": {"Sc 3d": {"electrons_per_atom": 1.8, "centre_eV": -1.78, "lower_mark_eV": -3.5, "upper_mark_eV": -0.3}, "Nb 4d": {"electrons_per_atom": 4.5, "centre_eV": -2.19, "lower_mark_eV": -3.6, "upper_mark_eV": -0.5}, "Co 3d": {"electrons_per_atom": 7.9, "centre_eV": -2.12, "lower_mark_eV": -3.2, "upper_mark_eV": -1.0}}, "states_at_the_fermi_level_per_eV_per_atom": 0.73, "mean_states_per_eV_per_atom_in_ranges_from_the_fermi_level": {"−1.5 to 0 eV": 0.96, "−0.3 to 0 eV": 0.73, "0 to 0.3 eV": 0.8, "0 to 1.5 eV": 1.04}, "shares_at_the_fermi_level_percent": {"Nb 4d": 34, "Sc 3d": 28, "Co 3d": 22, "the rest": 16}, "states_at_the_fermi_level_per_eV_per_atom_of_its_element": {"Sc 3d": 0.62, "Nb 4d": 0.73, "Co 3d": 0.48}}, "ground_state": {"method": "r²SCAN", "program": "our DFT code", "energy_above_hull_meV_per_atom": 110, "magnetic_order": "none"}, "notes_on_the_results": {"notes": ["Within 1.5 eV of the Fermi level the density of states, per eV and atom and averaged over about 0.1 eV, is highest (1.44) at the upper end of that range. Within 1.5 eV of the Fermi level it is lowest (0.65) at −0.10 eV."]}, "run_times": {"this_property": ["Our DFT code, r²SCAN single point with density of states (12 atoms, 324 k-points, 2,023-point k-mesh for the density of states): 2.5 min on 16 vCPUs (Intel Xeon)."]}}